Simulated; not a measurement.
{"formula": "SrCu3O4", "space_group": "Cmmm", "property": "relaxed structure and formation energy", "method": {"name": "r²SCAN", "program": "dft", "known_error": "On oxides and halides in our tests, it missed measured formation enthalpies by 0.07 eV per atom and volumes by 1% on average. Its competing phases and elements may have used any of our builds. Put on one zero, their energies agreed within 0.13 meV per atom in nine of ten, but about one magnetic run in fifty ended in another state."}, "notes": ["A learned potential took the relaxation's first steps, and DFT finished it. No distortion of lower symmetry was looked for, except any that an order of spins or orbitals brings, so the crystal may be unstable against one.", "The hull is built from a list of measured and predicted phases of these elements, in the same method. Most of those were relaxed by a learned potential and then loosely by DFT, which in a few left the potential's cell as it was.", "In our tests the cohesive energies of 22 transition metals missed by 0.4 eV per atom on average, and a compound carries its elements' errors in proportion.", "A label such as Cu1 counts that element's sites, in the structure's order.", "The formation energy is relative to fcc Sr (ferromagnetic in r²SCAN, unlike the real metal; the moments lower that metal by about 8 meV per Sr atom), fcc Cu and O₂ molecules.", "Our list of phases has no other structure of this formula, so none was compared.", "Its gap is called direct or indirect in the zone of the magnetic cell, which is twice as large as the crystal's primitive cell and folds its bands.", "r²SCAN can choose the wrong magnetic order, or give one to a crystal that really has none."], "caution": "Some of these results are doubtful; see the notes after them.", "values": {"formation_energy_eV_per_atom": -1.329, "energy_above_hull_meV_per_atom": 27, "cohesive_energy_eV_per_atom": 4.43, "band_gap_eV": 0.65, "gap_is_direct": false, "least_direct_gap_eV": 1.09, "density_g_per_cm3": 5.35, "volume_Å3_per_atom": 13.28, "magnetic_order": "antiferromagnetic", "kind_of_order_is_decided_in_this_method": true, "net_moment_μB_per_formula_unit": 0.0, "dimensions_of_bonding": 3, "is_polar": false, "nearest_neighbours_Å": {"Cu–O": 1.92, "Sr–O": 2.64}, "neighbours": {"Sr": "8 O at 2.64 Å [distorted SrO₈ cube]", "Cu1": "4 O at 1.93 Å [CuO₄ square]", "Cu2": "4 O (2 at 1.92 and 2 at 1.93 Å) [CuO₄ square]", "O": "3 Cu (1 at 1.92 and 2 at 1.93 Å) and 2 Sr at 2.64 Å"}, "shortest_distances_of_other_pairs_Å": {"Cu–Cu": 2.73, "Sr–Cu": 3.25, "Sr–Sr": 3.56}, "lowest_mixture_of_other_formulas": [{"formula": "CuO", "space_group": "C2/c", "share_of_atoms": 0.5, "formation_energy_eV_per_atom": -0.771, "structure_is_from": "the Materials Project"}, {"formula": "SrCuO2", "space_group": "Cmcm", "share_of_atoms": 0.5, "formation_energy_eV_per_atom": -1.941, "structure_is_from": "the Materials Project"}], "energy_above_that_mixture_meV_per_atom": 27}, "structure": {"cell": {"a": 5.469, "b": 10.918, "c": 3.56}, "sites": [["Sr", "2a", 0, 0, 0], ["Cu", "2c", 0.5, 0, 0.5], ["Cu", "4j", 0, 0.249, 0.5], ["O", "8q", 0.2525, 0.126, 0.5]], "relaxed_in": "r²SCAN", "before_relaxation": {"source": "a calculated one, made by putting other elements into a structure from the Materials Project or the Crystallography Open Database and relaxing it with the learned potential PET-OMat", "space_group": "Cmmm", "cell": {"a": 5.509, "b": 11.026, "c": 3.619}, "sites": [["Sr", "2a", 0, 0, 0], ["Cu", "2c", 0.5, 0, 0.5], ["Cu", "4j", 0, 0.2497, 0.5], ["O", "8q", 0.2497, 0.1264, 0.5]]}}, "notes_on_the_results": {"notes": ["Through its 8 O, Sr shares faces with 2 Sr, edges with 8 Cu, and corners with 8 Cu. Through its 4 O, Cu1 shares edges with 4 Sr and 2 Cu, and corners with 4 Cu (Cu–O–Cu 179°). Through its 4 O, Cu2 shares edges with 2 Sr and 3 Cu, and corners with 4 Sr and 2 Cu (Cu–O–Cu 179°).", "The relaxed crystal is itself among the listed phases, one built by analogy.", "Without a U, the gap in r²SCAN of a compound with moments on an open d shell can be several times too narrow."]}, "run_times": {"relaxation_and_ground_state": ["r²SCAN single point, 4 runs (spin-polarised): from 13 s (16 atoms, 96 k-points, light settings) to 27 s (16 atoms, 80 k-points, light settings) on 4 vCPUs (AMD EPYC), summing to 72 s.", "r²SCAN relaxation (8 atoms, 160 k-points, spin-polarised, 5 steps): 6 s on 16 vCPUs (AMD EPYC).", "r²SCAN single point, 14 runs: from 5 s (8 atoms, 160 k-points, light settings) to 14 s (8 atoms, 420 k-points, spin-polarised) on 4 vCPUs (AMD EPYC), summing to 2.0 min.", "r²SCAN single point, 5 runs (16 atoms, spin-polarised): from 6 s (96 k-points, light settings) to 11 s (240 k-points) on 16 vCPUs (AMD EPYC), summing to 36 s.", "r²SCAN single point with band energies, 3 runs (16 atoms, 240 k-points, spin-polarised): from 12 s (bands at 10 k-points) to 19 s (bands at 110 k-points) on 16 vCPUs (AMD EPYC), summing to 47 s.", "Together these used 37 vCPU-minutes."]}}